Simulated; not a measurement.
{"formula": "C5H16Cl2MgO9P2", "space_group": "P-1", "property": "surface energy and band edges", "of": {"face": "(1 -1 0)", "termination": "H (out of H2O3), with 2 H (out of H3Cl) at 0.44 Å, H (out of HO) at 0.57 Å, C (out of CHP2O) at 0.82 Å, H (out of H2O) at 1.00 Å, C (out of CH) at 1.16 Å, 2 H (out of H2O2) at 1.44 Å, C (out of CH) at 1.60 Å, H (out of 3 H) at 1.79 Å, CO at 2.05 Å, 2 H (out of 3 H) at 2.44 Å, H (out of CH) at 2.70 Å, 2 O (out of H2O2) at 2.87 Å, H (out of CH) at 3.09 Å, HO (out of H2O) at 3.26 Å, HP2O (out of CHP2O) at 3.48 Å, HOCl (out of H4OCl) at 3.77 Å, HO3 (out of H2O3) at 4.12 Å and CCl at 4.51 Å beneath it as cut"}, "method": {"name": "r²SCAN+rVV10 on a slab, with HSE06 for the band edges that are marked so", "program": "dft", "known_error": "In our tests on ten faces, ionisation energies were on average 0.4 eV off in HSE06 and 0.8 in r²SCAN, and up to 1.1 and 1.7 too low (MgO), and seven faces' affinities 0.3 and 0.4 eV off on average, and up to 0.9 and 1.2; the surface energy is untested."}, "notes": ["The band edges are the crystal's own, and leave out the face's states in the gap.", "Layers, chains or molecules can stay where the learned potential left them, with forces under the limit, so the outer atoms' moves are unsure.", "The cut isn't flat, but goes round some atoms.", "The cut breaks only hydrogen bonds, 4.8 H···O (1.72 to 1.92 Å) per nm², for the two new faces together.", "The slab is bare and stoichiometric. A learned potential (PET-OMat) chose its cut and starting positions, from which r²SCAN+rVV10 relaxed it, with its middle held. A reconstruction may have been missed.", "The remaining notes are on the crystal's structure and ground state.", "The gap in r²SCAN+rVV10 is typically 20 to 30% too narrow, by our tests."], "values": {"surface_energy_J_per_m2": 0.23, "ionisation_energy_eV": 6.41, "electron_affinity_eV": 1.33, "ionisation_energy_hse06_eV": 7.07, "electron_affinity_hse06_eV": 0.81, "gap_at_face_eV": 4.92, "filled_surface_states_above_valence_top_eV": 0.15, "tensile_surface_stress_averaged_over_directions_N_per_m": 0.2, "outer_atoms_move_out_from_slab_middle_A": {"H": 0.04}}, "structure": {"cell": {"a": 7.269, "b": 8.285, "c": 11.646, "alpha": 95.21, "beta": 98.25, "gamma": 92.47}, "sites": [["Mg", "1a", 0, 0, 0], ["Mg", "1e", 0.5, 0.5, 0], ["H", "2i", 0.0104, 0.3074, 0.1547], ["H", "2i", 0.0615, 0.2503, 0.3615], ["H", "2i", 0.0812, 0.4606, 0.4077], ["H", "2i", 0.1549, 0.5931, 0.7699], ["H", "2i", 0.2527, 0.3712, 0.3318], ["H", "2i", 0.2379, 0.6767, 0.5035], ["H", "2i", 0.2923, 0.5547, 0.1697], ["H", "2i", 0.3168, 0.0171, 0.1463], ["H", "2i", 0.3271, 0.1741, 0.0881], ["H", "2i", 0.3311, 0.7814, 0.9293], ["H", "2i", 0.3627, 0.9658, 0.5396], ["H", "2i", 0.416, 0.6218, 0.6118], ["H", "2i", 0.4773, 0.8047, 0.0404], ["H", "2i", 0.4742, 0.6634, 0.1944], ["H", "2i", 0.473, 0.6931, 0.4811], ["H", "2i", 0.4641, 0.0888, 0.3486], ["C", "2i", 0.0072, 0.6008, 0.7757], ["C", "2i", 0.1044, 0.3693, 0.3385], ["C", "2i", 0.1136, 0.1814, 0.7405], ["C", "2i", 0.3969, 0.8786, 0.6032], ["C", "2i", 0.38, 0.7067, 0.5467], ["P", "2i", 0.0674, 0.3187, 0.8685], ["P", "2i", 0.2713, 0.0235, 0.7898], ["O", "2i", 0.0463, 0.7816, 0.0643], ["O", "2i", 0.0632, 0.5541, 0.1901], ["O", "2i", 0.1801, 0.9474, 0.8808], ["O", "2i", 0.2385, 0.1008, 0.1159], ["O", "2i", 0.2477, 0.3985, 0.9277], ["O", "2i", 0.2628, 0.8891, 0.684], ["O", "2i", 0.4251, 0.5546, 0.1638], ["O", "2i", 0.4479, 0.7397, 0.9639], ["O", "2i", 0.4639, 0.1029, 0.8224], ["Cl", "2i", 0.1043, 0.9126, 0.3306], ["Cl", "2i", 0.2156, 0.2935, 0.6385]], "relaxed_in": "r²SCAN+rVV10", "starting_structure": "a measured one from the Crystallography Open Database", "slab": {"atoms": 210, "thickness_A": 16.7, "surface_cell": {"a": 10.78, "b": 11.65, "gamma": 99.6}}}, "ground_state": {"method": "r²SCAN+rVV10", "program": "dft", "energy_above_hull_meV_per_atom": 137, "magnetic_order": "none"}, "run_times": {"this_property": ["The learned potential PET-OMat, first guess at the structure, which DFT may not use (70 atoms): 36 s on 4 vCPUs (AMD EPYC).", "The learned potential PET-OMat, screening and relaxations of candidate slabs, 4 runs: from 11 s (at most 128 atoms) to 12 min (at most 200 atoms, 7 faces) on 16 vCPUs, summing to 23 min.", "r²SCAN+rVV10 relaxation in a fixed cell, 4 runs (cell with vacuum): from 34 s (70 atoms, 6 k-points, 8 steps) to 2.9 min (140 atoms, 4 k-points, 14 steps) on 16 vCPUs (AMD EPYC), summing to 6.4 min.", "r²SCAN+rVV10 single point, 8 runs: from 11 s (70 atoms, 4 k-points, cell with vacuum) to 47 s (210 atoms, 4 k-points, cell with vacuum) on 16 vCPUs, summing to 3.5 min.", "r²SCAN+rVV10 single point with band energies, 4 runs: from 9 s (70 atoms, 12 k-points, bands at 1 k-point) to 2.0 min (210 atoms, 4 k-points, bands at 14 k-points, cell with vacuum) on 16 vCPUs (AMD EPYC), summing to 3.4 min.", "HSE06 single point with band energies (70 atoms, 12 k-points, bands at 2 k-points): 30 s on 32 vCPUs (Intel Xeon).", "HSE06 single point, 2 runs (4 k-points, cell with vacuum): 49 s (70 atoms) and 5.9 min (140 atoms) on 16 vCPUs (AMD EPYC).", "Together these used 12 vCPU-hours.", "These runs were for 2 cuts of its faces together."]}}